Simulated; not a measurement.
{"property": "energy of a planar fault", "host": "ZnO", "host_structure": "wurtzite", "fault": "I2 stacking fault on (0 0 0 1)", "condition": "+3% of normal strain", "series": ["The I2 stacking fault on (0 0 0 1) in wurtzite ZnO, by normal strain"], "definition": "The energy is the excess over the perfect crystal, for each unit of the fault's area. The strain lies along the normal, with the plane's lattice held. Every functional's energy is at r²SCAN's constant normal stress, and counts the work done against that, which is most of the strain's effect, so their agreement on it says little.", "method": "r²SCAN, with plane waves and PAW, in a periodic cell of 36 atoms with no vacuum, and one fault in its 48 Å. The stacking defines the structure, so none was searched for. The atoms and the cell relaxed along the normal, keeping the threefold symmetry. The plane waves faded out smoothly about a cutoff of 540 eV, with Gaussian smearing of 0.01 eV, and energies are taken to zero width. It was relaxed on 8×8×1 (generalised) k-points, and its energy is on 14×14×1 (generalised). The DFT code's search for lower electronic states ran on each final structure, and included magnetic ones. HSE06, PBEsol and LDA repeated it as single points on r²SCAN's structures, at 510, 510 and 510 eV. The structures were scaled by 0.999 for PBEsol and 0.986 for LDA, which brings the pure host to that functional's own volume. HSE06 took the coarser mesh, and its energies add r²SCAN's change from that to the finer one. TASK gave band edges alone. There is no spin–orbit coupling, and no vibration or temperature. Neighbours are listed out to 2.40 Å, or to 1.22 times the nearest one's distance if that is more.", "known_errors": "Against measured intrinsic, I2 and single Shockley faults in 20 semiconductors, the median error was 10% (6 mJ/m²) in r²SCAN, 11% in HSE06, 18% in PBEsol and 29% in LDA. r²SCAN missed by a factor of 1.7 to 4.6 in ZnO, where it was low, and in GaN, InN, BeO, ZnS and ZnSe, where it was high. Other stackings' energies weren't checked. Cells half as long again moved 14 faults' energies by 1.2 mJ/m² (0.5%) on average, and at most by 9 (2.5%). The effect of strain or of carriers hasn't been checked against measurements.", "fault_energy_mJ_per_m2": {"r2SCAN": 54.1, "HSE06": 63.9, "PBEsol": 41.8, "LDA": 41.9}, "agreement": "The methods agree on the sign. They span 22.1, or 44% of their mean size.", "band_edges": {"about": "These are one-electron levels of the repeated cell, with no exciton. Each shift is from the perfect crystal's edge, aligned by the atoms' potentials midway between faults, and a narrowing over the gap means that the bands overlap. r²SCAN looked for the edges at the crystal's valleys and along lines of the plane's zone, and the other functionals took its best k-points, which are in the cell's first two reciprocal vectors. A share is a level's within 6 Å of a fault's middle, where 28% of the atoms lie. A level that the fault binds weakly or repels depends on the faults' spacing, and on the field that their steps of potential leave between them. A shift away from the gap comes from the repetition, and a lone fault has none. Against 12 measured falls of an exciton's energy at stacking faults, HSE06's narrowing had a median error of 23% (0.03 eV). It was within 15% for six of seven faults in 4H-SiC and 78% too large for the (4,1) fault, and 31 to 52% too small in GaN, ZnO and GaAs. Other boundaries' levels weren't checked. Cells half as long again moved five narrowings by 0.02 eV (14%) on average, and more than doubled 3C-SiC's, which is polar.", "HSE06": {"perfect_gap_eV": 2.428, "narrowing_eV": 0.042, "last_filled_level": {"shift_eV": 0.022, "share_near_a_fault": 0.34, "k_in_the_plane": [0.0, 0.0]}, "first_empty_level": {"shift_eV": -0.019, "share_near_a_fault": 0.34, "k_in_the_plane": [0.0, 0.0]}}, "r2SCAN": {"perfect_gap_eV": 1.17, "narrowing_eV": 0.034, "last_filled_level": {"shift_eV": 0.018, "share_near_a_fault": 0.32, "k_in_the_plane": [0.0, 0.0]}, "first_empty_level": {"shift_eV": -0.016, "share_near_a_fault": 0.33, "k_in_the_plane": [0.0, 0.0]}}, "TASK": {"perfect_gap_eV": 2.152, "narrowing_eV": 0.05, "last_filled_level": {"shift_eV": 0.026, "share_near_a_fault": 0.33, "k_in_the_plane": [0.0, 0.0]}, "first_empty_level": {"shift_eV": -0.024, "share_near_a_fault": 0.36, "k_in_the_plane": [0.0, 0.0]}}, "agreement_on_the_narrowing": "The methods agree on the sign. They span 0.016, or 38% of their mean size."}, "rise_in_an_electron's_potential_energy_across_the_fault_towards_the_cation_face_eV": {"r2SCAN": -0.119, "HSE06": -0.136, "PBEsol": -0.101, "LDA": -0.103}, "at_the_fault_r2SCAN": {"energy_for_each_cell_of_the_plane_meV": 30.6, "area_of_that_cell_ang2": 9.07, "on_the_coarser_mesh_mJ_per_m2": 54.2, "expansion_along_the_normal_ang": 0.02, "layers_by_cubic_or_hexagonal_stacking": "hhhhhhhhcchhhhhhhh", "nearest_inequivalent_atoms": [{"element": "Zn", "height_ang": -5.03, "stacking": "hexagonal", "neighbours_ang": "3 O at 1.989, 1 O at 2.001", "bader_charge_e": 1.29}, {"element": "O", "height_ang": -3.03, "stacking": "hexagonal", "neighbours_ang": "3 Zn at 1.990, 1 Zn at 2.001", "bader_charge_e": -1.28}, {"element": "Zn", "height_ang": -2.35, "stacking": "cubic", "neighbours_ang": "3 O at 1.990, 1 O at 2.005", "bader_charge_e": 1.28}, {"element": "O", "height_ang": -0.34, "stacking": "cubic", "neighbours_ang": "3 Zn at 1.990, 1 Zn at 2.005", "bader_charge_e": -1.28}, {"element": "Zn", "height_ang": 0.34, "stacking": "cubic", "neighbours_ang": "3 O at 1.990, 1 O at 2.005", "bader_charge_e": 1.28}, {"element": "O", "height_ang": 2.35, "stacking": "cubic", "neighbours_ang": "3 Zn at 1.990, 1 Zn at 2.005", "bader_charge_e": -1.28}, {"element": "Zn", "height_ang": 3.03, "stacking": "hexagonal", "neighbours_ang": "3 O at 1.990, 1 O at 2.001", "bader_charge_e": 1.28}, {"element": "O", "height_ang": 5.03, "stacking": "hexagonal", "neighbours_ang": "3 Zn at 1.989, 1 Zn at 2.001", "bader_charge_e": -1.29}]}, "perfect_crystal_r2SCAN": {"space_group": "P6_3mc (186)", "unstrained_cell_to_which_the_indices_refer": {"a_ang": 3.236, "b_ang": 3.236, "c_ang": 5.212, "alpha": 90.0, "beta": 90.0, "gamma": 120.0}, "bulk_modulus_at_fixed_shape_and_sites_GPa": 150, "unstrained_gap_eV": 1.26, "stress_xx_yy_zz_GPa_tension_positive": [3.0, 3.0, 6.6], "atoms": [{"element": "O", "neighbours_ang": "3 Zn at 1.989, 1 Zn at 2.001", "bader_charge_e": -1.29}, {"element": "Zn", "neighbours_ang": "3 O at 1.989, 1 O at 2.001", "bader_charge_e": 1.29}]}, "structure_r2SCAN": {"space_group": "R3m (160)", "cell_ang": [[3.236, 0.0, 0.0], [1.618, 2.802, 0.0], [-1.618, -0.934, 48.332]], "atoms_ang": ["Zn 0.000 0.000 -0.009", "O 0.000 0.000 1.991", "Zn 3.236 1.868 2.675", "O 3.236 1.868 4.676", "Zn 0.000 0.000 5.359", "O 0.000 0.000 7.360", "Zn 3.236 1.868 8.043", "O 3.236 1.868 10.044", "Zn 0.000 0.000 10.728", "O 0.000 0.000 12.729", "Zn 3.236 1.868 13.412", "O 3.236 1.868 15.413", "Zn 0.000 0.000 16.096", "O 0.000 0.000 18.097", "Zn 3.236 1.868 18.781", "O 3.236 1.868 20.781", "Zn 0.000 0.000 21.466", "O 0.000 0.000 23.472", "Zn 1.618 0.934 24.158", "O 1.618 0.934 26.163", "Zn 3.236 1.868 26.848", "O 3.236 1.868 28.849", "Zn 1.618 0.934 29.532", "O 1.618 0.934 31.533", "Zn 3.236 1.868 32.217", "O 3.236 1.868 34.217", "Zn 1.618 0.934 34.901", "O 1.618 0.934 36.902", "Zn 3.236 1.868 37.585", "O 3.236 1.868 39.586", "Zn 1.618 0.934 40.269", "O 1.618 0.934 42.270", "Zn 3.236 1.868 42.954", "O 3.236 1.868 44.955", "Zn 1.618 0.934 45.638", "O 1.618 0.934 47.639"]}, "run_times": ["r²SCAN relaxation of the perfect crystal, in the DFT code (4 atoms): 13 s on 8 vCPUs (AMD EPYC).", "r²SCAN relaxation of a fault, with single points of it and of the perfect crystal, in the DFT code (36 atoms): 192 s on 16 vCPUs (Intel Xeon).", "HSE06 single points on r²SCAN's structures, in the DFT code (36 atoms): 697 s on 16 vCPUs (Intel Xeon).", "PBEsol search for the perfect crystal's volume, in the DFT code (4 atoms): 4 s on 8 vCPUs (AMD EPYC).", "PBEsol single points on r²SCAN's structures, in the DFT code (36 atoms): 239 s on 16 vCPUs (Intel Xeon).", "LDA search for the perfect crystal's volume, in the DFT code (4 atoms): 6 s on 8 vCPUs (AMD EPYC).", "LDA single points on r²SCAN's structures, in the DFT code (36 atoms): 195 s on 16 vCPUs (Intel Xeon).", "TASK single points on r²SCAN's structures, in the DFT code (36 atoms): 177 s on 16 vCPUs (Intel Xeon 6975P-C)."]}